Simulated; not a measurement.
{"formula": "Ta7Co6", "space_group": "R-3m", "property": "Raman spectrum", "method": {"name": "harmonic modes at Γ, from force constants by displacements in r²SCAN", "program": "The DFT code, with our own scripts for the modes and their symmetries", "known_error": "In our tests on 8 metals, half of 23 measured Raman lines were met within 2.1%, but three were 13 to 15% off."}, "notes": ["The lines' areas aren't calculated.", "The magnetic order has less symmetry than the atoms, and the modes are averaged over its domains, so any splitting that it causes is left out.", "Scattering by magnons is left out.", "The k-points can move a metal's low modes far: in our tests a denser mesh raised one by half in one metal, and made a large imaginary one real in another.", "The values leave out spin–orbit coupling.", "The remaining notes are on the crystal's structure and ground state.", "r²SCAN puts the magnetic metals Cr, Fe and Co too low in energy beside many of their compounds, so one that has been made can seem unstable, most of all where that element is among its competing phases."], "caution": "Some of these results are doubtful; see the notes after them.", "values": {"lines_allowed_by_symmetry": 11, "strongest_line_cm-1": null, "strongest_line_percent_of_area": null, "strongest_line_efficiency_1e-9_per_cm_per_sr": null, "total_efficiency_1e-9_per_cm_per_sr": null, "lines": [{"frequency_cm-1": 88, "symmetry": "Eg", "kinetic_energy_and_motion": "Ta 73%, Co 27%"}, {"frequency_cm-1": 92, "symmetry": "A1g", "kinetic_energy_and_motion": "Ta 97%"}, {"frequency_cm-1": 102, "symmetry": "A1g", "kinetic_energy_and_motion": "Ta 99%"}, {"frequency_cm-1": 143, "symmetry": "Eg", "kinetic_energy_and_motion": "Ta 89%"}, {"frequency_cm-1": 154, "symmetry": "Eg", "kinetic_energy_and_motion": "Co 63%, Ta 37%"}, {"frequency_cm-1": 168, "symmetry": "Eg", "kinetic_energy_and_motion": "Ta 88%"}, {"frequency_cm-1": 199, "symmetry": "Eg", "kinetic_energy_and_motion": "Co 89%"}, {"frequency_cm-1": 201, "symmetry": "A1g", "kinetic_energy_and_motion": "Co 79%, Ta 21%"}, {"frequency_cm-1": 213, "symmetry": "A1g", "kinetic_energy_and_motion": "Ta 82%, Co 18%"}, {"frequency_cm-1": 261, "symmetry": "Eg", "kinetic_energy_and_motion": "Co 98%"}, {"frequency_cm-1": 320, "symmetry": "A1g", "kinetic_energy_and_motion": "Co 99%"}], "optical_modes_by_where_symmetry_allows_them": {"Raman": "5A1g + 6Eg", "infrared": "5A2u + 6Eu", "neither Raman nor infrared": "A1u + A2g"}}, "structure": {"cell": {"a": 4.94, "c": 26.118}, "sites": [["Ta", "3a", 0, 0, 0], ["Ta", "6c", 0, 0, 0.1658], ["Ta", "6c", 0, 0, 0.346], ["Ta", "6c", 0, 0, 0.4501], ["Co", "18h", 0.1627, 0.8373, 0.7449]], "relaxed_in": "r²SCAN", "starting_structure": "a calculated one from the Materials Project"}, "ground_state": {"method": "r²SCAN", "program": "dft", "energy_above_hull_meV_per_atom": 51, "magnetic_order": "ferrimagnetic", "kind_of_order_is_decided_in_this_method": false}, "notes_on_the_results": {"notes": ["In r²SCAN the crystal has no gap, so any laser would be in resonance.", "A separate calculation of its harmonic spectrum, by frozen waves, found no imaginary mode at its own wavevectors.", "The remaining notes are on the crystal's structure and ground state.", "The magnetic order is undecided, since the lowest states are too close to rank with confidence. DFT often gives a metal weak moments that the real one lacks, so this one's may not be real.", "In its magnetic order, a distortion strains the crystal by up to 0.6%, which is averaged out in the structure that is given."]}, "run_times": {"this_property": ["r²SCAN finite-difference Γ-point phonons with their ground state (13 atoms, 500 k-points, spin-polarised): 74 min on 16 vCPUs (AMD EPYC)."]}}